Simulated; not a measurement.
{"material": "amorphous Sn₅₂In₄₈ oxide", "nominal_atomic_percent": {"In": 17.39, "O": 63.77, "Sn": 18.84}, "how_its_cells_were_made": "The learned potential PET-MAD-S 1.6 cooled 6 melts of about 101 atoms (starting temperature 3300 to 3800 K) at 73 to 230 K/ps, with its pressure corrected to DFT's, to 45% of their starting temperature, and then to 300 K in a few ps. VASP, in r²SCAN+rVV10 without spin, then relaxed each glass's atoms and volume at 0 K. Springs kept the hot anions from pairing. So fast a quench leaves more disorder than a real glass has, and the composition may really crystallise or unmix.", "cell": "Number 6 of 6. One cell's values scatter about the glass's.", "atoms_in_the_cell": {"In": 18, "O": 65, "Sn": 19}, "structure": {"method": "A learned potential's quench, last relaxed in r²SCAN+rVV10 by our DFT code.", "cubic_cell_side_angstrom": 10.971, "positions_angstrom": {"In": [[8.66, 6.98, 4.89], [4.72, 3.37, 1.99], [6.44, 6.73, 2.6], [0.61, 10.25, 5.15], [3.25, 8.23, 3.07], [2.37, 5.72, 1.47], [0.51, 0.59, 2.04], [2.02, 2.94, 10.38], [3.59, 5.7, 8.33], [4.9, 10.61, 0.59], [9.95, 4.68, 2.54], [7.79, 2.16, 1.69], [7.5, 10.09, 3.39], [5.14, 6.69, 10.9], [0.85, 4.11, 7.5], [6.75, 5.46, 7.75], [9.45, 2.25, 8.8], [8.18, 7.68, 10.17]], "O": [[9.43, 0.92, 2.03], [3.7, 7.86, 7.97], [6.0, 5.01, 1.19], [1.35, 7.99, 5.91], [6.4, 2.84, 3.06], [2.35, 6.34, 3.54], [8.41, 0.23, 5.08], [5.52, 5.16, 9.47], [9.28, 8.06, 8.38], [3.66, 1.46, 5.17], [2.57, 10.25, 0.02], [2.13, 5.4, 6.19], [5.28, 1.68, 7.5], [8.84, 9.11, 1.95], [1.93, 10.51, 6.8], [2.8, 9.82, 4.41], [8.34, 1.41, 10.45], [10.0, 7.16, 0.26], [8.17, 5.59, 3.3], [7.71, 5.4, 5.97], [6.05, 2.59, 0.02], [8.96, 3.17, 3.71], [0.44, 4.91, 1.0], [4.46, 10.23, 7.05], [10.9, 3.61, 9.47], [7.96, 0.95, 7.8], [1.88, 2.57, 6.51], [5.83, 10.94, 4.45], [4.58, 8.7, 10.35], [0.16, 1.3, 4.65], [10.38, 0.29, 8.67], [2.56, 4.02, 8.74], [2.15, 1.38, 2.99], [5.57, 10.91, 9.62], [8.74, 3.94, 0.86], [4.85, 5.17, 6.77], [3.0, 6.42, 10.33], [6.98, 0.05, 1.51], [6.52, 7.46, 8.72], [0.43, 9.71, 3.12], [1.15, 8.89, 9.02], [6.97, 9.73, 7.11], [1.69, 7.84, 1.28], [0.52, 4.23, 4.11], [10.12, 9.39, 6.43], [4.54, 9.67, 2.39], [3.1, 3.91, 0.86], [0.45, 6.08, 8.6], [7.21, 8.14, 4.06], [10.04, 3.01, 6.89], [0.78, 1.49, 0.15], [3.43, 3.87, 3.88], [10.51, 6.88, 3.32], [7.35, 2.57, 5.75], [10.77, 10.01, 0.38], [5.63, 5.35, 4.01], [2.45, 1.22, 9.01], [8.06, 9.75, 9.86], [4.12, 7.55, 5.04], [10.27, 6.42, 6.09], [7.48, 3.4, 8.79], [6.84, 7.57, 0.75], [4.45, 1.29, 1.83], [8.44, 5.6, 9.66], [4.28, 6.83, 1.88]], "Sn": [[3.92, 5.51, 5.02], [4.01, 0.33, 3.54], [7.18, 4.11, 4.43], [10.4, 5.4, 10.27], [0.06, 7.78, 7.53], [5.47, 9.14, 8.47], [7.1, 4.33, 10.63], [1.91, 2.66, 4.51], [8.78, 10.63, 0.52], [1.03, 10.9, 9.8], [10.7, 8.33, 1.8], [8.85, 10.01, 7.93], [0.83, 6.17, 4.8], [3.24, 1.11, 7.14], [3.18, 8.88, 6.26], [6.58, 0.67, 6.16], [2.54, 8.35, 10.38], [6.52, 1.63, 9.23], [9.36, 2.02, 5.28]]}}, "density": {"method": "The volume that VASP's r²SCAN+rVV10 gave after the learned potential's quench.", "known_error": "It was 4% from the measured density (root mean square) in 45 oxide glasses and dense films.", "g_per_cm3": 6.74}, "thermal_conductivity": {"method": "Calculated by the harmonic theory of Allen and Feldman, in r²SCAN+rVV10 without spin, by our plane-wave PAW DFT code. That relaxed the cell's atoms again at its volume, to 0.003 eV/Å, and found its force constants by perturbation theory, at 500 eV and Γ. They were interpolated to 4×4×4 wavevectors, with the long-ranged forces of the Born charges. A mode's diffusivity sums its couplings to the others by the heat flux, and we gave that sum's delta function a Gaussian's standard deviation of 1 meV, which is four spacings of the lower half of the modes. The modes have Bose–Einstein statistics, and the structure is frozen at every temperature. Anharmonicity, the long free paths of sound waves, any electrons' heat and a film's interfaces are left out.", "known_error": "It usually reads low, and it failed its check on films. For about 55 bulk oxide glasses at room temperature, it gave a median 0.8 of the measured value, and 0.65 to 1.1 for eight in ten. About a quarter of those were measured as diffusivities, which we multiplied by our own heat capacities. For 19 oxide and nitride films the median was 0.8 too, but that range was 0.5 to 1.6, and it predicted the changes between one laboratory's films no better than assuming none. In–Zn and In–Ga–Zn oxides read 0.45 to 0.75, and no oxide of Hf or Zr could be checked. Other temperatures are nearly unchecked, and the cold values can be much lower still, as Si₃N₄'s was at 100 K.", "at_300_k_w_per_m_k": 0.796, "along_x_y_and_z_at_300_k_w_per_m_k": [0.776, 0.81, 0.802], "by_temperature_w_per_m_k": {"100 K": 0.42, "150 K": 0.565, "200 K": 0.669, "250 K": 0.744, "300 K": 0.796, "400 K": 0.86, "500 K": 0.895, "600 K": 0.916}}, "dielectric_response": {"method": "Perturbation theory in r²SCAN+rVV10 by our DFT code, on a shifted 2×2×2 mesh, with the ions' part from the harmonic modes at Γ. One soft mode can dominate that part in a cell.", "known_error": "These weren't themselves checked against measurements. In 356 oxide cells both constants were a median 2% above those of a method in VASP, whose static constant erred by about 25% against measured oxides. That one was 1.6 to 1.8 times too high for five of nine films with much La or Zr, and only 0.4 to 0.6 of the four highest measured constants, those of Nb₂O₅, SrTa₂O₆, LaLuO₃ and a bismuth borate.", "electronic_dielectric_constant": 4.35, "static_dielectric_constant": 13.8, "mean_born_charges_e": {"In": 3.36, "O": -2.11, "Sn": 4.05}}, "notes_on_the_results": {"remarks": ["1 of the 6 melts showed Bragg peaks at first, and ended amorphous only when cooled again, faster."]}, "run_times": ["r²SCAN+rVV10 relaxation, perturbation theory with a field and Allen–Feldman sums in our DFT code (102 atoms): 650 s on 16 vCPUs (AMD EPYC)."]}